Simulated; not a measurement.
{"formula": "K2Ba2O3", "space_group": "C2/m", "property": "effective masses", "method": {"name": "r²SCAN+rVV10 without spin–orbit coupling or phonons, as the bare bands' conductivity masses, averaged over each edge's carriers at 300 K", "program": "The DFT code and BoltzTraP2 26.3.1"}, "notes": ["A carrier's mass is the harmonic mean over directions.", "The distance to the next band is the least at one k-point, among the states within 0.1 eV of the edge.", "Values are capped at 50 mₑ. A heavier mass is only rough, and the interpolation's noise can make it far too light.", "Coordinates of k are in the reciprocal axes of the conventional cell.", "The remaining notes are on the crystal's structure and ground state.", "The gap in r²SCAN+rVV10 is typically 20 to 30% too narrow, by our tests."], "caution": "Some of these results are doubtful; see the notes after them.", "structure": {"cell": {"a": 13.156, "b": 3.906, "c": 6.727, "beta": 105.27}, "sites": [["K", "4i", 0.1568, 0, 0.3576], ["Ba", "4i", 0.3765, 0, 0.102], ["O", "2a", 0, 0, 0], ["O", "4i", 0.2327, 0, 0.7703]], "relaxed_in": "r²SCAN+rVV10", "starting_structure": "a calculated one from the Alexandria database"}, "values": {"electron_mass_mₑ": 0.57, "electron_masses_by_direction_mₑ": {"at 26° from [101]": 0.37, "along b": 0.77, "at 10° from [10−1]": 0.8}, "electron_density_of_states_mass_mₑ": 0.58, "effective_density_of_conduction_states_at_300_K_per_cm3": 1.1e+19, "conduction_bottom_at": "Γ", "distance_to_the_next_conduction_band_eV": 2.45, "hole_mass_mₑ": 3.1, "hole_masses_by_direction_mₑ": {"along b": 1.7, "along a": 2.7, "normal to the ab plane": "over 50"}, "hole_density_of_states_mass_mₑ": 8.4, "effective_density_of_valence_states_at_300_K_per_cm3": 6.1e+20, "valence_top_at": "zone-boundary point k = (0.5, 0.5, −0.5)", "distance_to_the_next_valence_band_eV": 0.0}, "ground_state": {"method": "r²SCAN+rVV10", "program": "dft", "energy_above_hull_meV_per_atom": 50, "magnetic_order": "none"}, "notes_on_the_results": {"notes": ["Holes, whose edge lies at the zone-boundary point k = (0.5, 0.5, −0.5): 1.68 mₑ along b, 2.73 along a and 160 normal to the ab plane, with a harmonic mean of 3.10. Their density-of-states mass, with all bands and valleys, is 8.37 mₑ. At the edge's own wavevector, the next band lies 0.21 eV lower. Among the states within 0.1 eV of the edge, that vertical distance falls to zero.", "The gap of these bands, 1.22 eV, is well under HSE06's with spin–orbit coupling, 2.23, so their edges may be other states than the real ones, or have other shapes.", "The remaining notes are on the crystal's structure and ground state.", "Learned potentials relaxed some other structures of this formula and put them higher, and DFT didn't calculate them, so one may still be lower."], "on_the_method": {"known_error": "We have no test on bands as narrow as its holes', whose masses depend strongly on the functional, and whose real carriers often hop as small polarons."}}, "run_times": {"this_property": ["r²SCAN+rVV10 single point with band energies, 5 runs (7 atoms, 72 k-points): from 5 s (bands at 320 k-points) to 16 s (bands at 266 k-points) on 16 vCPUs, summing to 45 s.", "BoltzTraP2, band interpolation and Boltzmann transport (7 atoms, 4 bands, 637 irreducible k-points): 11 s on 4 vCPUs (AMD EPYC).", "Together these used 13 vCPU-minutes."]}}